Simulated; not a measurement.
{"material": "amorphous Al₅₁Ba₂₇Si₁₆Hf₆ oxynitride with 36% N", "family": "amorphous high-κ oxides", "design": {"base": "Al", "second": "Ba", "second_percent": 27, "third": "Hf", "third_percent": 6, "fourth": "Si", "fourth_percent": 16, "nitrogen": 36}, "nominal_atomic_percent": {"Al": 22.67, "Ba": 12.0, "Hf": 2.67, "N": 20.0, "O": 35.56, "Si": 7.11}, "method": "One cell of this glass, which learned potentials quenched from the melt and DFT then relaxed. One cell's values scatter about the glass's. Springs kept the hot anions from pairing. So fast a quench leaves more disorder than a real glass has, and the composition may really crystallise or unmix. VASP then calculated the cells in r²SCAN+rVV10 at one k-point, without spin. A cell counts as relaxed if no force is over 0.15 eV/Å. A learned potential proposes how the ions follow a strain or a field, and directions in which it slides are pinned. That can leave one cell's modulus a fifth too high. The moduli are Voigt's averages, an upper bound. Neighbours are counted within 1.32 times the cation's usual distance to its three nearest anions, and their means are over the cations. The mean bond length averages each kind of bond's median. The formation energy is from the elements' crystals and molecules, whose runs had their own cutoff and k-meshes, with no correction. The electrons' responses are plain r²SCAN's. The spectrum is of independent electrons on a finer mesh, with the empty bands raised by HSE06's shift. Tauc's line is fitted where α is 30,000 to 200,000 per cm, and no gap is given where it ends well below the cells' lowest transitions. The index is at 633 nm, from ε∞ in a finite field, with that spectrum's dispersion.", "check_against_measurements": {"summary": "Against measurements on dense films and bulk glasses of oxides and oxynitrides, this method's mean error, and its root-mean-square error in a change, were: density 1% low and 5% (45 cases); Young's modulus 18% low and 21% (29 cases); index 1% high and 3% (34 cases); dielectric constant κ 3% low and 37% (76 cases); Tauc gap 13% low and 23% (31 cases, and 1 with no value). Over amorphous materials of all sorts, they were 1% high and 2% for 50 bond lengths, and 1% high and 13% for 53 coordination numbers. No formation energy or thermal conductivity was compared.", "properties": {"density": {"bar": "met", "least_change_taken_as_resolved": "12%"}, "Young's modulus": {"bar": "missed, with an error in a change of 21% (23% among films), against a bar of 11% and 64% for predicting no change", "least_change_taken_as_resolved": "26%"}, "refractive index": {"bar": "missed, with an error in a change of 4.1% among films, against a bar of 3.5% and 19% for predicting no change", "least_change_taken_as_resolved": "7%"}, "dielectric constant κ": {"bar": "missed, with an error in a change of 37% (45% among films), against a bar of 15% and 90% for predicting no change", "least_change_taken_as_resolved": "57%"}, "Tauc gap": {"bar": "missed, with an error in a change of 23%, against a bar of 9% and 39% for predicting no change", "least_change_taken_as_resolved": "26%"}, "mean bond length": {"bar": "missed, with an error in a change of 2.7% among films, against a bar of 2% and 22% for predicting no change", "least_change_taken_as_resolved": "4%"}, "mean coordination number": {"bar": "missed, with an error in a change of 13% (15% among films), against a bar of 10% and 69% for predicting no change", "least_change_taken_as_resolved": "17%"}}}, "atoms_in_the_cell": {"Al": 22, "Ba": 12, "Hf": 3, "N": 20, "O": 35, "Si": 7}, "density_g_per_cm3": 4.288, "youngs_modulus_gpa": 103.845, "mean_coordination": 4.909, "mean_bond_length_angstrom": 2.213, "formation_energy_ev_per_atom": -2.508, "static_dielectric_constant": 11.187, "refractive_index": 1.856, "tauc_gap_ev": 4.106, "bulk_modulus_gpa": 83.339, "shear_modulus_gpa": 40.178, "electronic_dielectric_constant": 3.343, "hse06_gap_between_levels_at_gamma_ev": 3.75, "failures": [], "structure_from_the_learned_potential": {"cubic_cell_side_angstrom": 11.391, "positions_angstrom": {"Al": [[1.672, 8.85, 3.534], [3.188, 0.937, 10.972], [9.614, 2.22, 1.938], [6.187, 7.731, 6.075], [6.431, 8.814, 0.17], [7.922, 9.35, 9.637], [7.038, 5.012, 5.13], [7.0, 10.591, 6.751], [4.878, 6.343, 3.713], [11.043, 9.443, 8.879], [3.852, 8.459, 1.496], [3.249, 9.414, 10.135], [7.751, 6.064, 10.678], [1.133, 9.944, 0.589], [5.154, 8.662, 8.715], [9.26, 0.227, 4.467], [9.921, 4.75, 1.152], [9.138, 4.253, 9.44], [2.512, 5.939, 3.004], [6.862, 4.436, 2.067], [5.362, 1.565, 1.946], [8.058, 11.135, 1.575]], "Ba": [[4.201, 4.78, 0.213], [3.913, 2.959, 4.987], [9.832, 6.648, 6.691], [0.204, 2.939, 6.338], [1.733, 0.6, 3.068], [0.595, 6.809, 10.645], [7.58, 2.289, 7.114], [7.976, 7.543, 2.488], [3.355, 11.38, 7.168], [2.479, 7.339, 6.456], [5.395, 10.356, 3.899], [0.367, 2.348, 10.353]], "Hf": [[5.96, 5.312, 7.915], [5.642, 11.177, 10.15], [8.699, 0.8, 10.163]], "N": [[8.637, 3.904, 2.258], [8.892, 10.345, 3.024], [11.107, 3.263, 1.431], [1.771, 9.482, 5.287], [7.751, 7.853, 10.691], [8.677, 0.018, 6.278], [11.298, 10.488, 7.337], [6.454, 5.492, 3.523], [0.38, 9.643, 2.315], [7.483, 5.05, 9.117], [10.869, 4.812, 3.816], [9.312, 10.304, 9.01], [7.407, 10.507, 11.283], [1.271, 7.032, 3.592], [9.689, 1.989, 3.83], [6.502, 9.902, 8.44], [2.493, 8.696, 0.244], [10.101, 7.879, 3.94], [5.021, 8.991, 10.503], [3.609, 11.188, 9.667]], "O": [[10.789, 10.612, 4.631], [5.793, 0.41, 6.282], [3.919, 6.713, 2.171], [6.988, 9.175, 5.727], [1.862, 4.701, 9.502], [3.369, 8.784, 8.424], [0.278, 9.704, 10.467], [4.207, 1.228, 3.212], [5.577, 3.294, 1.79], [7.268, 6.358, 6.243], [6.941, 1.206, 9.428], [4.775, 0.936, 0.385], [10.527, 6.329, 1.718], [3.06, 2.587, 10.257], [9.455, 5.318, 10.915], [5.962, 4.148, 6.273], [1.827, 4.766, 1.927], [9.248, 0.904, 0.833], [3.529, 5.349, 4.306], [3.224, 9.356, 2.866], [11.209, 7.765, 8.44], [10.192, 4.357, 8.087], [6.804, 0.672, 2.331], [1.742, 0.353, 0.434], [5.677, 8.668, 1.742], [4.923, 7.613, 4.903], [2.618, 2.866, 7.575], [1.453, 2.996, 3.823], [5.4, 7.257, 7.666], [9.167, 2.752, 10.351], [9.867, 1.291, 8.374], [8.569, 4.16, 5.161], [6.808, 5.516, 0.666], [1.265, 0.725, 5.723], [4.406, 4.46, 8.854]], "Si": [[0.674, 3.88, 2.736], [9.425, 3.724, 3.846], [9.771, 11.213, 7.585], [0.645, 10.594, 5.803], [2.95, 3.646, 8.947], [11.047, 6.604, 3.303], [10.386, 9.492, 3.322]]}}, "structure_relaxed_by_dft": {"cubic_cell_side_angstrom": 11.388, "positions_angstrom": {"Al": [[1.681, 8.845, 3.529], [3.183, 0.947, 10.966], [9.622, 2.209, 1.936], [6.174, 7.73, 6.074], [6.437, 8.813, 0.159], [7.913, 9.359, 9.624], [7.026, 4.995, 5.138], [7.005, 10.59, 6.738], [4.869, 6.337, 3.721], [11.049, 9.431, 8.877], [3.853, 8.447, 1.486], [3.252, 9.426, 10.126], [7.752, 6.066, 10.675], [1.133, 9.94, 0.588], [5.158, 8.673, 8.706], [9.263, 0.225, 4.461], [9.908, 4.746, 1.158], [9.123, 4.242, 9.451], [2.509, 5.93, 3.015], [6.864, 4.433, 2.068], [5.362, 1.565, 1.943], [8.066, 11.132, 1.567]], "Ba": [[4.206, 4.786, 0.218], [3.9, 2.941, 5.002], [9.805, 6.606, 6.77], [0.187, 2.919, 6.321], [1.721, 0.609, 3.055], [0.587, 6.825, 10.692], [7.592, 2.28, 7.12], [7.971, 7.54, 2.513], [3.37, 11.376, 7.153], [2.447, 7.348, 6.493], [5.381, 10.351, 3.883], [0.361, 2.402, 10.314]], "Hf": [[5.965, 5.329, 7.902], [5.64, 11.186, 10.145], [8.706, 0.785, 10.165]], "N": [[8.634, 3.89, 2.264], [8.901, 10.343, 3.017], [11.1, 3.263, 1.424], [1.794, 9.492, 5.272], [7.743, 7.854, 10.656], [8.688, 0.01, 6.274], [11.315, 10.476, 7.33], [6.447, 5.482, 3.529], [0.382, 9.63, 2.314], [7.48, 5.051, 9.11], [10.863, 4.806, 3.812], [9.316, 10.282, 8.986], [7.418, 10.505, 11.266], [1.268, 7.032, 3.599], [9.693, 1.986, 3.832], [6.503, 9.912, 8.423], [2.498, 8.695, 0.233], [10.099, 7.88, 3.951], [5.027, 9.015, 10.491], [3.616, 11.202, 9.654]], "O": [[10.798, 10.614, 4.625], [5.803, 0.42, 6.26], [3.914, 6.706, 2.176], [6.973, 9.176, 5.714], [1.857, 4.719, 9.532], [3.375, 8.803, 8.414], [0.247, 9.693, 10.483], [4.206, 1.223, 3.209], [5.584, 3.29, 1.779], [7.239, 6.344, 6.251], [6.944, 1.196, 9.42], [4.77, 0.932, 0.389], [10.506, 6.327, 1.732], [3.065, 2.602, 10.262], [9.455, 5.307, 10.913], [5.963, 4.124, 6.285], [1.815, 4.776, 1.921], [9.267, 0.892, 0.834], [3.523, 5.342, 4.322], [3.225, 9.351, 2.848], [11.253, 7.753, 8.432], [10.198, 4.329, 8.104], [6.81, 0.674, 2.321], [1.739, 0.353, 0.424], [5.681, 8.66, 1.73], [4.909, 7.614, 4.903], [2.58, 2.885, 7.587], [1.457, 3.004, 3.816], [5.389, 7.269, 7.663], [9.138, 2.74, 10.35], [9.879, 1.275, 8.383], [8.564, 4.158, 5.163], [6.825, 5.529, 0.679], [1.278, 0.733, 5.716], [4.397, 4.48, 8.836]], "Si": [[0.663, 3.881, 2.727], [9.423, 3.719, 3.846], [9.785, 11.197, 7.58], [0.659, 10.594, 5.796], [2.946, 3.668, 8.954], [11.043, 6.601, 3.317], [10.388, 9.487, 3.323]]}}, "run_times": ["melt and quench on the learned potential PET-MAD-S 1.6 (with VASP's single points, to correct its pressure), 6 runs (99 to 101 atoms): 6,414 to 12,144 s each on 4 vCPUs (AMD EPYC).", "r²SCAN+rVV10 relaxation in VASP, 6 runs (99 to 101 atoms): 313 to 875 s each on 16 vCPUs (AMD EPYC, Intel Xeon).", "r²SCAN response to a field in VASP, 4 runs (99 to 101 atoms): 806 to 2,356 s each on 16 vCPUs (AMD EPYC, Intel Xeon).", "r²SCAN+rVV10 force constants in VASP, 4 runs (99 to 101 atoms): 555 to 814 s each on 16 vCPUs (AMD EPYC).", "r²SCAN+rVV10 elastic constants in VASP, 6 runs (99 to 101 atoms): 643 to 1,382 s each on 16 vCPUs (AMD EPYC, Intel Xeon).", "HSE06 levels in VASP, 4 runs (99 to 101 atoms): 164 to 234 s each on 16 vCPUs (AMD EPYC).", "r²SCAN optical spectrum in VASP, 4 runs (99 to 101 atoms): 566 to 865 s each on 16 vCPUs (AMD EPYC, Intel Xeon)."]}